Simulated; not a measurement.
{"formula": "CsReBrCl3", "space_group": "Ama2", "property": "electric field gradients and quadrupole couplings", "method": {"name": "r²SCAN+rVV10", "program": "dft", "known_error": "In our tests on 74 crystals, 83 quadrupole couplings of various elements lay typically 10% from the measured ones, and within 25% four times in five, though small ones can be far off."}, "notes": ["The gradients are for atoms at rest. Vzz is the tensor's principal value of largest size. A coupling is the size of eQVzz/h, for the isotope's tabulated quadrupole moment Q (Stone, IAEA, INDC(NDS)-0833, 2021). A site's number counts its element's sites in the structure's order. The gradients are calculated with harder PAW data than usual, which can change the gradients at elements other than Re by about a tenth.", "Spin–orbit coupling is left out, which can move the gradients at and beside Re. In our tests it moved some heavy elements' by next to nothing, and Bi's in Bi₂Se₃ by over half.", "The remaining notes are on the crystal's structure and ground state.", "The gap of a halide in r²SCAN+rVV10 is typically 25 to 35% too narrow, by our tests."], "caution": "Some of these results are doubtful; see the notes after them.", "values": {"sites": {"Cs1": {"Vzz_1e21_V_per_m2": 3.5, "asymmetry": 0.52, "isotope": "133Cs", "quadrupole_coupling_size_MHz": 0.29, "highest_NQR_line_MHz": 0.06}, "Cs2": {"Vzz_1e21_V_per_m2": -8.02, "asymmetry": 0.74, "isotope": "133Cs", "quadrupole_coupling_size_MHz": 0.665, "highest_NQR_line_MHz": 0.134}, "Cs3": {"Vzz_1e21_V_per_m2": -5.52, "asymmetry": 0.1, "isotope": "133Cs", "quadrupole_coupling_size_MHz": 0.458, "highest_NQR_line_MHz": 0.098}, "Re1": {"Vzz_1e21_V_per_m2": 12.2, "asymmetry": 0.53, "Vzz_axis": "along a (towards a neighbouring Br)", "isotope": "187Re", "quadrupole_coupling_size_MHz": 573, "highest_NQR_line_MHz": 164}, "Re2": {"Vzz_1e21_V_per_m2": 13.0, "asymmetry": 0.17, "Vzz_axis": "towards a neighbouring Br", "isotope": "187Re", "quadrupole_coupling_size_MHz": 608, "highest_NQR_line_MHz": 181}, "Br1": {"Vzz_1e21_V_per_m2": -39.7, "asymmetry": 0.86, "isotope": "79Br", "quadrupole_coupling_size_MHz": 296, "highest_NQR_line_MHz": 165}, "Br2": {"Vzz_1e21_V_per_m2": -40.5, "asymmetry": 0.88, "isotope": "79Br", "quadrupole_coupling_size_MHz": 302, "highest_NQR_line_MHz": 170}, "Cl1": {"Vzz_1e21_V_per_m2": 16.3, "asymmetry": 0.23, "isotope": "35Cl", "quadrupole_coupling_size_MHz": 32.3, "highest_NQR_line_MHz": 16.3}, "Cl2": {"Vzz_1e21_V_per_m2": 16.3, "asymmetry": 0.25, "isotope": "35Cl", "quadrupole_coupling_size_MHz": 32.3, "highest_NQR_line_MHz": 16.3}, "Cl3": {"Vzz_1e21_V_per_m2": 12.7, "asymmetry": 0.23, "isotope": "35Cl", "quadrupole_coupling_size_MHz": 25.1, "highest_NQR_line_MHz": 12.7}, "Cl4": {"Vzz_1e21_V_per_m2": 13.1, "asymmetry": 0.3, "isotope": "35Cl", "quadrupole_coupling_size_MHz": 25.9, "highest_NQR_line_MHz": 13.1}, "Cl5": {"Vzz_1e21_V_per_m2": 16.5, "asymmetry": 0.23, "isotope": "35Cl", "quadrupole_coupling_size_MHz": 32.6, "highest_NQR_line_MHz": 16.4}, "Cl6": {"Vzz_1e21_V_per_m2": 16.5, "asymmetry": 0.3, "isotope": "35Cl", "quadrupole_coupling_size_MHz": 32.6, "highest_NQR_line_MHz": 16.5}}}, "structure": {"cell": {"a": 10.782, "b": 14.171, "c": 14.029}, "sites": [["Cs", "4a", 0, 0, 0], ["Cs", "4b", 0.25, 0.0974, 0.3905], ["Cs", "4b", 0.25, 0.3201, 0.1132], ["Re", "4b", 0.25, 0.1418, 0.7741], ["Re", "8c", 0.1366, 0.283, 0.7266], ["Br", "4b", 0.25, 0.4336, 0.6772], ["Br", "8c", 0.013, 0.1371, 0.7762], ["Cl", "4b", 0.25, 0.0609, 0.6307], ["Cl", "4b", 0.25, 0.1617, 0.9383], ["Cl", "4b", 0.25, 0.468, 0.3353], ["Cl", "8c", 0.0736, 0.1346, 0.1965], ["Cl", "8c", 0.0999, 0.3507, 0.8757], ["Cl", "8c", 0.1008, 0.2475, 0.5676]], "relaxed_in": "r²SCAN+rVV10", "starting_structure": "a calculated one from the Materials Project"}, "ground_state": {"method": "r²SCAN+rVV10", "program": "dft", "energy_above_hull_meV_per_atom": 57, "magnetic_order": "none"}, "notes_on_the_results": {"notes": ["By Löwdin's projections, Re1's d orbitals hold 5.57 electrons, and dxy + dx²−y² − (dxz + dyz)/2 − dz² is −0.13, with z along the axis of Vzz; Re2's d orbitals hold 5.56 electrons, and dxy + dx²−y² − (dxz + dyz)/2 − dz² is −0.12, with z along the axis of Vzz. These counts move charge from anions to cations, so they compare only between sites with like neighbours, and to about 0.03 electron. A positive imbalance makes Vzz more positive, but uneven p orbitals, which aren't counted, often outweigh it.", "Where the asymmetry is near 1, Vzz's sign and axis say little."]}, "run_times": {"this_property": ["r²SCAN+rVV10 single point with electric field gradients (36 atoms, 36 k-points, 800 eV cutoff): 3.4 min on 16 vCPUs (AMD EPYC).", "r²SCAN+rVV10 single point (36 atoms, 36 k-points): 53 s on 16 vCPUs (AMD EPYC).", "Together these used 69 vCPU-minutes."]}}